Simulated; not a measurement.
{"formula": "CsIO4", "space_group": "Pnma", "property": "electric field gradients and quadrupole couplings", "method": {"name": "r²SCAN", "program": "dft", "known_error": "In our tests on 74 crystals, 83 quadrupole couplings of various elements lay typically 10% from the measured ones, and within 25% four times in five, though small ones can be far off."}, "notes": ["The gradients are for atoms at rest. Vzz is the tensor's principal value of largest size. A coupling is the size of eQVzz/h, for the isotope's tabulated quadrupole moment Q (Stone, IAEA, INDC(NDS)-0833, 2021). A site's number counts its element's sites in the structure's order.", "Spin–orbit coupling is left out, which can move the gradients at and beside I. In our tests it moved some heavy elements' by next to nothing, and Bi's in Bi₂Se₃ by over half.", "The remaining notes are on the crystal's structure and ground state.", "The gap in r²SCAN is typically 20 to 30% too narrow, by our tests."], "structure": {"cell": {"a": 5.821, "b": 6.063, "c": 14.426}, "sites": [["Cs", "4c", 0.0214, 0.25, 0.1298], ["I", "4c", 0.4592, 0.25, 0.8835], ["O", "4c", 0.1359, 0.25, 0.5162], ["O", "4c", 0.1646, 0.25, 0.9164], ["O", "8d", 0.0171, 0.0107, 0.6834]], "relaxed_in": "r²SCAN", "starting_structure": "a measured one from the Crystallography Open Database"}, "values": {"sites": {"Cs": {"Vzz_1e21_V_per_m2": -3.1, "asymmetry": 0.67, "isotope": "133Cs", "quadrupole_coupling_size_MHz": 0.257, "highest_NQR_line_MHz": 0.053}, "I": {"Vzz_1e21_V_per_m2": -0.25, "asymmetry": 0.53, "Vzz_axis": "along c", "isotope": "127I", "quadrupole_coupling_size_MHz": 4.16, "highest_NQR_line_MHz": 1.19}, "O1": {"Vzz_1e21_V_per_m2": 18.3, "asymmetry": 0.0, "isotope": "17O", "quadrupole_coupling_size_MHz": 11.3, "highest_NQR_line_MHz": 3.4}, "O2": {"Vzz_1e21_V_per_m2": 18.3, "asymmetry": 0.01, "isotope": "17O", "quadrupole_coupling_size_MHz": 11.3, "highest_NQR_line_MHz": 3.39}, "O3": {"Vzz_1e21_V_per_m2": 18.2, "asymmetry": 0.03, "isotope": "17O", "quadrupole_coupling_size_MHz": 11.3, "highest_NQR_line_MHz": 3.39}}}, "ground_state": {"method": "r²SCAN", "program": "dft", "energy_above_hull_meV_per_atom": 108, "magnetic_order": "none"}, "notes_on_the_results": {"notes": ["By Löwdin's projections, I's p orbital along the axis of Vzz holds 0.86 electrons, and the two across it 0.86 each on average. These counts move charge from anions to cations, so they compare only between sites with like neighbours, and to about 0.03 electron. In our tests an imbalance of under 0.2 electron followed the gradient poorly."]}, "run_times": {"this_property": ["r²SCAN single point with electric field gradients (24 atoms, 80 k-points): 12 s on 16 vCPUs (AMD EPYC).", "r²SCAN single point (24 atoms, 80 k-points): 15 s on 16 vCPUs (AMD EPYC).", "Together these used 7.2 vCPU-minutes."]}}